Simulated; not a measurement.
{"formula": "C8H18Cu3N12O6S2", "space_group": "P-1", "property": "orbital make-up of the electronic states", "method": {"name": "r²SCAN+rVV10, with Löwdin's projections of the states", "program": "our DFT code", "known_error": "In our tests on 61 crystals, our DFT code and VASP agreed within 0.05 eV on a centre and 1 point on a share nine times in ten, but another choice of orbitals often changes a share by 10 to 60% of itself, and typically moves a centre by 0.1 eV, or by 0.3 for an early metal's d and 0.7 for a metal's p."}, "notes": ["Our DFT code projects the states on free atoms' orbitals, made orthogonal by Löwdin's method, and our own script averages over energy, so counts and shares are approximate.", "A shell's centre is the mean energy of the middle 80% of its filled states, over all its element's atoms, and its marks are the means around their 10% and 90% points. Its count includes its share of the bonds, so a formally empty shell has one too.", "What a shell has below the lowest energy that is counted, as in the 2s bands of N, O and F, is left out, so its count can be short.", "Energies are from the valence-band top, and states are counted down to −12 eV. A shell may have gaps between its marks, so its centre is a mean and needn't be a level. Weight in a distant band can pull a mark far out, and the centre too.", "The shares of the highest filled and the lowest empty state are means over any states that are degenerate with them. Those within 0.3 eV can differ, since a flatter band nearby can outweigh that state.", "The rest of the states lies in shells that aren't named, such as most elements' outer s, or in no orbital, as between the atoms. Most metals' empty p shells aren't projected on, so their neighbours' counts and shares take in part of that weight.", "The remaining notes are on the crystal's structure and ground state.", "r²SCAN makes azides too stable beside N₂. So an azide can seem stable though the real one would release energy by giving off N₂.", "Without a U, the gap in r²SCAN+rVV10 of a compound with moments on an open d shell can be several times too narrow.", "r²SCAN+rVV10 can choose the wrong magnetic order, or give one to a crystal that really has none."], "caution": "The crystal's structure or ground state is in some doubt; see the notes after the results.", "structure": {"cell": {"a": 8.306, "b": 8.436, "c": 9.187, "alpha": 91.64, "beta": 110.82, "gamma": 115.69}, "sites": [["Cu", "1a", 0, 0, 0], ["Cu", "2i", 0.3158, 0.3146, 0.9367], ["C", "2i", 0.031, 0.63, 0.7549], ["C", "2i", 0.0677, 0.9137, 0.3132], ["C", "2i", 0.2089, 0.959, 0.4841], ["C", "2i", 0.2834, 0.6496, 0.2322], ["O", "2i", 0.1012, 0.2195, 0.7275], ["O", "2i", 0.1118, 0.3312, 0.0418], ["O", "2i", 0.1286, 0.0127, 0.2241], ["N", "2i", 0.2527, 0.0723, 0.9806], ["N", "2i", 0.3362, 0.589, 0.6087], ["N", "2i", 0.3864, 0.5709, 0.7373], ["N", "2i", 0.3786, 0.0493, 0.0796], ["N", "2i", 0.4347, 0.5495, 0.8726], ["N", "2i", 0.4966, 0.0241, 0.1696], ["H", "2i", 0.0123, 0.4359, 0.3665], ["H", "2i", 0.1106, 0.5764, 0.8425], ["H", "2i", 0.117, 0.7756, 0.7733], ["H", "2i", 0.1852, 0.8382, 0.5318], ["H", "2i", 0.1729, 0.6756, 0.1451], ["H", "2i", 0.1867, 0.0476, 0.5553], ["H", "2i", 0.3243, 0.7129, 0.3538], ["H", "2i", 0.3586, 1.0309, 0.4942], ["H", "2i", 0.4132, 0.6954, 0.207], ["S", "2i", 0.1862, 0.4121, 0.2189]], "relaxed_in": "r²SCAN+rVV10", "starting_structure": "a measured one from the Crystallography Open Database"}, "values": {"filled_shells": {"Cu 3d": {"electrons_per_atom": 9.3, "centre_eV": -2.31, "lower_mark_eV": -4.6, "upper_mark_eV": -0.7}, "C 2p": {"electrons_per_atom": 2.9, "centre_eV": -5.56, "lower_mark_eV": -7.5, "upper_mark_eV": -3.4}, "O 2p": {"electrons_per_atom": 4.8, "centre_eV": -4.08, "lower_mark_eV": -8.2, "upper_mark_eV": -1.1}, "N 2p": {"electrons_per_atom": 3.2, "centre_eV": -5.28, "lower_mark_eV": -8.4, "upper_mark_eV": -0.8}, "H 1s": {"electrons_per_atom": 0.6, "centre_eV": -5.53, "lower_mark_eV": -8.7, "upper_mark_eV": -3.9}, "S 3p": {"electrons_per_atom": 2.7, "centre_eV": -4.9, "lower_mark_eV": -7.0, "upper_mark_eV": -1.1}}, "shares_within_0.3_eV_of_the_valence_band_top_percent": {"N 2p": 38, "Cu 3d": 31, "O 2p": 20, "C 2p": 3, "S 3p": 2, "H 1s": 1, "the rest": 5}, "shares_within_0.3_eV_of_the_conduction_band_bottom_percent": {"Cu 3d": 52, "N 2p": 32, "O 2p": 8, "C 2p": 1, "the rest": 7}, "shares_of_the_highest_filled_state_percent": {"N 2p": 52, "Cu 3d": 26, "O 2p": 14, "C 2p": 3, "the rest": 4}, "shares_of_the_lowest_empty_state_percent": {"Cu 3d": 59, "N 2p": 21, "O 2p": 9, "C 2p": 1, "the rest": 10}, "other_spins_edge_below_the_valence_band_top_eV": 0.17, "other_spins_edge_above_the_conduction_band_bottom_eV": 2.61, "top_and_bottom_have_opposite_spins": true}, "ground_state": {"method": "r²SCAN+rVV10", "program": "our DFT code", "energy_above_hull_meV_per_atom": 371, "magnetic_order": "ferromagnetic", "kind_of_order_is_decided_in_this_method": false}, "notes_on_the_results": {"notes": ["The remaining notes are on the crystal's structure and ground state.", "Its volume ends 7% smaller than in the measured structure from which it began. The calculation leaves out thermal and zero-point expansion.", "The magnetic order is undecided, since the lowest states are too close to rank with confidence."]}, "run_times": {"this_property": ["Our DFT code, r²SCAN+rVV10 single point with density of states (49 atoms, 48 k-points, 448-point k-mesh for the density of states, spin-polarised): 5.2 min on 16 vCPUs (AMD EPYC)."]}}